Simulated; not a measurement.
{"material": "amorphous Zr₀.₈Ho₀.₂O₁.₉ on 4H-SiC", "family": "amorphous insulators on GaN and silicon carbide", "design": {"channel": "4H-SiC", "host": "Zr", "guest": "Ho", "share": 0.2, "nitrogen": 0}, "what": "one periodic stack of amorphous Zr₀.₈Ho₀.₂O₁.₉ and 4H-SiC(0001), with two interfaces", "formula": "Ho6Zr24C120H24O69Si120", "method": "Quenched from the melt with the learned potential PET-MAD, and partly relaxed in r²SCAN (our DFT code) with the channel's inner planes held. The barriers use this stack's line-up, HSE06 edges for the channel, and dielectric-dependent PBE0 edges for the vibrating glass. The channel is two mirrored halves, whose backs are capped with hydrogen and face each other across a gap.", "check_against_measurements": {"summary": "Barriers for holes were compared with 18 photoemission values from three groups, mostly of simple oxides on GaN. A change of insulator within one group's values was 0.63 eV off, against 1.03 eV for predicting no change, but among the metal oxides alone it was hardly better than predicting no change. Barriers for electrons failed the same check (1.6 eV off, no better than no change), and oxynitrides, the interface's own dipole and the other properties are unchecked.", "properties": {"barrier for holes": {"bar": "missed, with an error in a change of 0.63 eV, where 0.5 was allowed and predicting no change gives 1.03", "least_change_taken_as_resolved": "0.65 eV"}}, "failed": {"barrier for electrons": "an error in a change of 1.63 eV, against a bar of 0.50 and 1.60 for predicting no change"}}, "known_limit": "Against 12 measured cases on GaN and SiC, ten of this method's conduction edges were within about 0.8 eV, as often high as low. MgO's was about 3 eV too low, and that of an oxide of Al and Ti 1.5 eV too high. So a change in the barrier for electrons between insulators was no better than predicting none. Where our DFT code holds a lanthanide's 4f shell in the core, it uses pslibrary's PAW files with an added f projector. That projector was set by agreement with VASP, so a repeat in VASP isn't wholly independent.", "caveats": ["The learned potential treated Ho as Y. DFT has Ho with its 4f shell in the core, so the edges leave out any 4f levels.", "By our own rule, a cell is partly crystallised if its cations' strongest Bragg peak is over half a perfect crystal's. Glassy ones have 0.15 to 0.4 of it, and some lie between.", "The hybrid's gaps of these glasses can miss those of real films by about 2 eV either way. Silica's is 9.9 eV against a measured 8.9 (Afanas'ev and Stesmans, 2000), and MgO's barriers on GaN are 2.3 eV for holes and 0.1 for electrons, against a measured 1.2 and 2.8 (Supardan and colleagues, 2019)."], "quench_ps": 13.8, "partly_crystallised": false, "strongest_bragg_peak_of_the_cations": 0.489, "barriers_ev": {"electrons": 0.269, "holes": 2.273}, "r2scan_gap_at_one_k_point_ev": 2.17, "largest_force_left_ev_angstrom": 0.11, "structure_from_learned_potential": {"lattice_angstrom": [[9.228, 5.328, 0.0], [-9.228, 5.328, 0.0], [0.0, 0.0, 44.137]], "sites_fractional": [["Si", 0.0023, 0.5032, 0.6202], ["Si", 0.1705, 0.8359, 0.6216], ["Si", 0.0031, 0.003, 0.6212], ["Si", 0.1676, 0.3335, 0.6197], ["Si", 0.3339, 0.6673, 0.6202], ["Si", 0.3361, 0.17, 0.6204], ["Si", 0.4997, 0.5026, 0.6214], ["Si", 0.6649, 0.835, 0.6216], ["Si", 0.4994, 0.0025, 0.6193], ["Si", 0.6689, 0.3364, 0.6206], ["Si", 0.8355, 0.6721, 0.6216], ["Si", 0.8316, 0.1681, 0.6219], ["C", 0.168, 0.669, 0.6068], ["C", 0.3329, 0.0011, 0.6061], ["C", 0.1672, 0.1673, 0.6061], ["C", 0.3339, 0.5012, 0.6062], ["C", 0.5006, 0.8346, 0.6064], ["C", 0.5028, 0.3376, 0.6069], ["C", 0.6679, 0.6699, 0.6074], ["C", 0.8336, 0.0014, 0.6079], ["C", 0.6679, 0.1691, 0.6065], ["C", 0.8361, 0.5051, 0.6069], ["C", 0.0029, 0.836, 0.6075], ["C", 0.9986, 0.3342, 0.6068], ["Si", 0.1668, 0.6672, 0.5638], ["Si", 0.3328, 0.9999, 0.5637], ["Si", 0.1665, 0.1664, 0.5637], ["Si", 0.3335, 0.5001, 0.5637], ["Si", 0.5003, 0.8333, 0.5637], ["Si", 0.5005, 0.3342, 0.5641], ["Si", 0.6669, 0.6672, 0.5642], ["Si", 0.8332, 0.0003, 0.5644], ["Si", 0.6671, 0.1673, 0.5638], ["Si", 0.8338, 0.5011, 0.564], ["Si", 0.0006, 0.8338, 0.5642], ["Si", 0.9992, 0.3332, 0.5639], ["C", 0.1667, 0.5, 0.5497], ["C", 0.3333, 0.8333, 0.5497], ["C", 0.1667, 1.0, 0.5497], ["C", 0.3333, 0.3333, 0.5497], ["C", 0.5, 0.6667, 0.5497], ["C", 0.5, 0.1667, 0.5497], ["C", 0.6667, 0.5, 0.5497], ["C", 0.8333, 0.8333, 0.5497], ["C", 0.6667, 1.0, 0.5497], ["C", 0.8333, 0.3333, 0.5497], ["C", 0.0, 0.6667, 0.5497], ["C", 0.0, 0.1667, 0.5497], ["Si", 0.1667, 0.5, 0.5068], ["Si", 0.3333, 0.8333, 0.5068], ["Si", 0.1667, 1.0, 0.5068], ["Si", 0.3333, 0.3333, 0.5068], ["Si", 0.5, 0.6667, 0.5068], ["Si", 0.5, 0.1667, 0.5068], ["Si", 0.6667, 0.5, 0.5068], ["Si", 0.8333, 0.8333, 0.5068], ["Si", 0.6667, 1.0, 0.5068], ["Si", 0.8333, 0.3333, 0.5068], ["Si", 0.0, 0.6667, 0.5068], ["Si", 0.0, 0.1667, 0.5068], ["C", 0.1667, 0.6667, 0.4925], ["C", 0.3333, 0.0, 0.4925], ["C", 0.1667, 0.1667, 0.4925], ["C", 0.3333, 0.5, 0.4925], ["C", 0.5, 0.8333, 0.4925], ["C", 0.5, 0.3333, 0.4925], ["C", 0.6667, 0.6667, 0.4925], ["C", 0.8333, 0.0, 0.4925], ["C", 0.6667, 0.1667, 0.4925], ["C", 0.8333, 0.5, 0.4925], ["C", 0.0, 0.8333, 0.4925], ["C", 0.0, 0.3333, 0.4925], ["Si", 0.1667, 0.6667, 0.4497], ["Si", 0.3333, 0.0, 0.4497], ["Si", 0.1667, 0.1667, 0.4497], ["Si", 0.3333, 0.5, 0.4497], ["Si", 0.5, 0.8333, 0.4497], ["Si", 0.5, 0.3333, 0.4497], ["Si", 0.6667, 0.6667, 0.4497], ["Si", 0.8333, 0.0, 0.4497], ["Si", 0.6667, 0.1667, 0.4497], ["Si", 0.8333, 0.5, 0.4497], ["Si", 0.0, 0.8333, 0.4497], ["Si", 0.0, 0.3333, 0.4497], ["C", 1.0, 0.5, 0.4356], ["C", 0.1667, 0.8333, 0.4356], ["C", 0.0, 0.0, 0.4356], ["C", 0.1667, 0.3333, 0.4356], ["C", 0.3333, 0.6667, 0.4356], ["C", 0.3333, 0.1667, 0.4356], ["C", 0.5, 0.5, 0.4356], ["C", 0.6667, 0.8333, 0.4356], ["C", 0.5, 1.0, 0.4356], ["C", 0.6667, 0.3333, 0.4356], ["C", 0.8333, 0.6667, 0.4356], ["C", 0.8333, 0.1667, 0.4356], ["Si", 1.0, 0.5, 0.3927], ["Si", 0.1667, 0.8333, 0.3927], ["Si", 0.0, 0.0, 0.3927], ["Si", 0.1667, 0.3333, 0.3927], ["Si", 0.3333, 0.6667, 0.3927], ["Si", 0.3333, 0.1667, 0.3927], ["Si", 0.5, 0.5, 0.3927], ["Si", 0.6667, 0.8333, 0.3927], ["Si", 0.5, 1.0, 0.3927], ["Si", 0.6667, 0.3333, 0.3927], ["Si", 0.8333, 0.6667, 0.3927], ["Si", 0.8333, 0.1667, 0.3927], ["C", 0.1667, 0.6667, 0.3784], ["C", 0.3333, 0.0, 0.3784], ["C", 0.1667, 0.1667, 0.3784], ["C", 0.3333, 0.5, 0.3784], ["C", 0.5, 0.8333, 0.3784], ["C", 0.5, 0.3333, 0.3784], ["C", 0.6667, 0.6667, 0.3784], ["C", 0.8333, 0.0, 0.3784], ["C", 0.6667, 0.1667, 0.3784], ["C", 0.8333, 0.5, 0.3784], ["C", 0.0, 0.8333, 0.3784], ["C", 0.0, 0.3333, 0.3784], ["H", 0.1667, 0.6667, 0.3542], ["H", 0.3333, 0.0, 0.3542], ["H", 0.1667, 0.1667, 0.3542], ["H", 0.3333, 0.5, 0.3542], ["H", 0.5, 0.8333, 0.3542], ["H", 0.5, 0.3333, 0.3542], ["H", 0.6667, 0.6667, 0.3542], ["H", 0.8333, 0.0, 0.3542], ["H", 0.6667, 0.1667, 0.3542], ["H", 0.8333, 0.5, 0.3542], ["H", 0.0, 0.8333, 0.3542], ["H", 0.0, 0.3333, 0.3542], ["Si", 0.9992, 0.5038, 0.9999], ["Si", 0.1636, 0.8345, 0.9988], ["Si", 0.9995, 0.9995, 0.9986], ["Si", 0.1656, 0.3366, 0.9988], ["Si", 0.3321, 0.6678, 0.9998], ["Si", 0.3382, 0.1741, 0.9988], ["Si", 0.4996, 0.504, 0.9999], ["Si", 0.6665, 0.8386, 0.9997], ["Si", 0.4979, 0.0022, 0.9997], ["Si", 0.6691, 0.3328, 0.0002], ["Si", 0.8287, 0.6653, 0.0006], ["Si", 0.8325, 0.1663, 0.999], ["C", 0.167, 0.6694, 0.0138], ["C", 0.3311, 0.0025, 0.0129], ["C", 0.1673, 0.1699, 0.0128], ["C", 0.3317, 0.501, 0.0138], ["C", 0.4979, 0.8346, 0.0139], ["C", 0.5029, 0.3383, 0.014], ["C", 0.6647, 0.6702, 0.014], ["C", 0.8342, 0.0016, 0.0137], ["C", 0.6664, 0.1655, 0.0145], ["C", 0.8334, 0.5012, 0.0146], ["C", 0.9978, 0.8331, 0.0139], ["C", 0.9991, 0.3353, 0.013], ["Si", 0.1668, 0.6674, 0.0568], ["Si", 0.3327, 0.0005, 0.0564], ["Si", 0.1668, 0.1674, 0.0562], ["Si", 0.3328, 0.4998, 0.0569], ["Si", 0.4996, 0.8336, 0.0568], ["Si", 0.5004, 0.3342, 0.0568], ["Si", 0.6664, 0.6674, 0.0569], ["Si", 0.8335, 0.0002, 0.0566], ["Si", 0.6667, 0.1662, 0.057], ["Si", 0.8335, 0.5002, 0.0571], ["Si", 0.9997, 0.8334, 0.0567], ["Si", 0.9997, 0.3334, 0.0565], ["C", 0.1667, 0.5, 0.0712], ["C", 0.3333, 0.8333, 0.0712], ["C", 0.1667, 1.0, 0.0712], ["C", 0.3333, 0.3333, 0.0712], ["C", 0.5, 0.6667, 0.0712], ["C", 0.5, 0.1667, 0.0712], ["C", 0.6667, 0.5, 0.0712], ["C", 0.8333, 0.8333, 0.0712], ["C", 0.6667, 1.0, 0.0712], ["C", 0.8333, 0.3333, 0.0712], ["C", 0.0, 0.6667, 0.0712], ["C", 0.0, 0.1667, 0.0712], ["Si", 0.1667, 0.5, 0.1141], ["Si", 0.3333, 0.8333, 0.1141], ["Si", 0.1667, 1.0, 0.1141], ["Si", 0.3333, 0.3333, 0.1141], ["Si", 0.5, 0.6667, 0.1141], ["Si", 0.5, 0.1667, 0.1141], ["Si", 0.6667, 0.5, 0.1141], ["Si", 0.8333, 0.8333, 0.1141], ["Si", 0.6667, 1.0, 0.1141], ["Si", 0.8333, 0.3333, 0.1141], ["Si", 0.0, 0.6667, 0.1141], ["Si", 0.0, 0.1667, 0.1141], ["C", 0.1667, 0.6667, 0.1284], ["C", 0.3333, 0.0, 0.1284], ["C", 0.1667, 0.1667, 0.1284], ["C", 0.3333, 0.5, 0.1284], ["C", 0.5, 0.8333, 0.1284], ["C", 0.5, 0.3333, 0.1284], ["C", 0.6667, 0.6667, 0.1284], ["C", 0.8333, 0.0, 0.1284], ["C", 0.6667, 0.1667, 0.1284], ["C", 0.8333, 0.5, 0.1284], ["C", 0.0, 0.8333, 0.1284], ["C", 0.0, 0.3333, 0.1284], ["Si", 0.1667, 0.6667, 0.1712], ["Si", 0.3333, 0.0, 0.1712], ["Si", 0.1667, 0.1667, 0.1712], ["Si", 0.3333, 0.5, 0.1712], ["Si", 0.5, 0.8333, 0.1712], ["Si", 0.5, 0.3333, 0.1712], ["Si", 0.6667, 0.6667, 0.1712], ["Si", 0.8333, 0.0, 0.1712], ["Si", 0.6667, 0.1667, 0.1712], ["Si", 0.8333, 0.5, 0.1712], ["Si", 0.0, 0.8333, 0.1712], ["Si", 0.0, 0.3333, 0.1712], ["C", 1.0, 0.5, 0.1853], ["C", 0.1667, 0.8333, 0.1853], ["C", 0.0, 0.0, 0.1853], ["C", 0.1667, 0.3333, 0.1853], ["C", 0.3333, 0.6667, 0.1853], ["C", 0.3333, 0.1667, 0.1853], ["C", 0.5, 0.5, 0.1853], ["C", 0.6667, 0.8333, 0.1853], ["C", 0.5, 1.0, 0.1853], ["C", 0.6667, 0.3333, 0.1853], ["C", 0.8333, 0.6667, 0.1853], ["C", 0.8333, 0.1667, 0.1853], ["Si", 1.0, 0.5, 0.2282], ["Si", 0.1667, 0.8333, 0.2282], ["Si", 0.0, 0.0, 0.2282], ["Si", 0.1667, 0.3333, 0.2282], ["Si", 0.3333, 0.6667, 0.2282], ["Si", 0.3333, 0.1667, 0.2282], ["Si", 0.5, 0.5, 0.2282], ["Si", 0.6667, 0.8333, 0.2282], ["Si", 0.5, 1.0, 0.2282], ["Si", 0.6667, 0.3333, 0.2282], ["Si", 0.8333, 0.6667, 0.2282], ["Si", 0.8333, 0.1667, 0.2282], ["C", 0.1667, 0.6667, 0.2425], ["C", 0.3333, 0.0, 0.2425], ["C", 0.1667, 0.1667, 0.2425], ["C", 0.3333, 0.5, 0.2425], ["C", 0.5, 0.8333, 0.2425], ["C", 0.5, 0.3333, 0.2425], ["C", 0.6667, 0.6667, 0.2425], ["C", 0.8333, 0.0, 0.2425], ["C", 0.6667, 0.1667, 0.2425], ["C", 0.8333, 0.5, 0.2425], ["C", 0.0, 0.8333, 0.2425], ["C", 0.0, 0.3333, 0.2425], ["H", 0.1667, 0.6667, 0.2667], ["H", 0.3333, 0.0, 0.2667], ["H", 0.1667, 0.1667, 0.2667], ["H", 0.3333, 0.5, 0.2667], ["H", 0.5, 0.8333, 0.2667], ["H", 0.5, 0.3333, 0.2667], ["H", 0.6667, 0.6667, 0.2667], ["H", 0.8333, 0.0, 0.2667], ["H", 0.6667, 0.1667, 0.2667], ["H", 0.8333, 0.5, 0.2667], ["H", 0.0, 0.8333, 0.2667], ["H", 0.0, 0.3333, 0.2667], ["Zr", 0.4378, 0.1578, 0.753], ["O", 0.1463, 0.8217, 0.9616], ["Zr", 0.866, 0.4022, 0.8871], ["O", 0.3525, 0.1959, 0.962], ["O", 0.0057, 0.5058, 0.6586], ["O", 0.7727, 0.5142, 0.9042], ["Zr", 0.6399, 0.582, 0.7508], ["O", 0.8861, 0.542, 0.8496], ["O", 0.5736, 0.8795, 0.9059], ["O", 0.0179, 0.6406, 0.7142], ["O", 0.171, 0.0045, 0.8391], ["O", 0.2061, 0.5152, 0.7057], ["O", 0.9786, 0.8277, 0.9029], ["O", 0.5952, 0.6038, 0.9045], ["O", 0.4652, 0.0324, 0.7847], ["Zr", 0.838, 0.8862, 0.6912], ["O", 0.1251, 0.7717, 0.7901], ["O", 0.2445, 0.8899, 0.7216], ["O", 0.6844, 0.7091, 0.7109], ["O", 0.6868, 0.3487, 0.6573], ["Zr", 0.052, 0.7885, 0.7479], ["O", 0.5011, 0.5174, 0.9622], ["O", 0.7632, 0.0001, 0.7159], ["O", 0.0067, 0.0005, 0.962], ["O", 0.0873, 0.2551, 0.7747], ["Zr", 0.7016, 0.5933, 0.867], ["O", 0.5493, 0.1321, 0.7201], ["Ho", 0.566, 0.3863, 0.9325], ["O", 0.5626, 0.4066, 0.8488], ["O", 0.7001, 0.4659, 0.7191], ["Ho", 0.4391, 0.7555, 0.8647], ["O", 0.1643, 0.3457, 0.9603], ["O", 0.3307, 0.6017, 0.9042], ["O", 0.6911, 0.2232, 0.9054], ["O", 0.6737, 0.3252, 0.9639], ["O", 0.8175, 0.6517, 0.9635], ["Zr", 0.0558, 0.5892, 0.8224], ["O", 0.5015, 0.0066, 0.6559], ["Zr", 0.2229, 0.7204, 0.6931], ["O", 0.4477, 0.5256, 0.7297], ["O", 0.0507, 0.5912, 0.9066], ["O", 0.8511, 0.2654, 0.8504], ["O", 0.0016, 0.9951, 0.6589], ["O", 0.2271, 0.0541, 0.7795], ["O", 0.1574, 0.3281, 0.6562], ["O", 0.7691, 0.2027, 0.7721], ["O", 0.8303, 0.1702, 0.6598], ["O", 0.0228, 0.3413, 0.9009], ["Zr", 0.8856, 0.1256, 0.7525], ["O", 0.6325, 0.7107, 0.7816], ["O", 0.838, 0.6779, 0.6595], ["Zr", 0.0051, 0.9443, 0.8674], ["O", 0.5781, 0.6825, 0.8462], ["O", 0.0909, 0.1385, 0.8871], ["Zr", 0.477, 0.6395, 0.6903], ["O", 0.334, 0.6694, 0.6573], ["Zr", 0.6583, 0.064, 0.9338], ["Zr", 0.8236, 0.5055, 0.6847], ["O", 0.3306, 0.6557, 0.9619], ["Ho", 0.2353, 0.3557, 0.7371], ["O", 0.8476, 0.7803, 0.842], ["Ho", 0.1692, 0.1647, 0.9352], ["Zr", 0.3729, 0.2366, 0.8579], ["Ho", 0.6584, 0.1534, 0.82], ["O", 0.3765, 0.2531, 0.9015], ["Zr", 0.0474, 0.2753, 0.8583], ["O", 0.9927, 0.9075, 0.7203], ["O", 0.8886, 0.9803, 0.7805], ["Zr", 0.0976, 0.1102, 0.8024], ["O", 0.8267, 0.1569, 0.9618], ["O", 0.609, 0.9373, 0.8294], ["O", 0.5922, 0.3552, 0.7695], ["O", 0.0092, 0.5194, 0.9624], ["O", 0.4994, 0.0051, 0.9624], ["O", 0.8684, 0.3484, 0.7145], ["Zr", 0.9779, 0.6938, 0.9351], ["O", 0.3114, 0.2058, 0.7268], ["Zr", 0.8098, 0.4084, 0.7543], ["Zr", 0.2972, 0.9409, 0.8133], ["O", 0.8496, 0.6358, 0.7614], ["Zr", 0.1541, 0.5071, 0.9316], ["Zr", 0.6022, 0.0221, 0.6937], ["Zr", 0.0154, 0.3352, 0.6845], ["O", 0.4945, 0.5187, 0.6582], ["O", 0.4492, 0.8136, 0.7051], ["O", 0.9378, 0.0604, 0.8367], ["O", 0.2246, 0.2726, 0.8326], ["O", 0.6604, 0.8354, 0.6598], ["O", 0.2652, 0.7699, 0.8384], ["Ho", 0.2022, 0.0387, 0.6907], ["O", 0.97, 0.4807, 0.7839], ["O", 0.4515, 0.1102, 0.8418], ["O", 0.1357, 0.4763, 0.8412], ["Zr", 0.5152, 0.6902, 0.9333], ["O", 0.6562, 0.8453, 0.9623], ["Zr", 0.72, 0.8401, 0.8168], ["O", 0.0321, 0.2048, 0.7153], ["O", 0.3351, 0.1692, 0.6564], ["O", 0.1789, 0.834, 0.6595]]}, "structure_after_r2scan": {"lattice_angstrom": [[9.228, 5.328, 0.0], [-9.228, 5.328, 0.0], [0.0, 0.0, 44.137]], "sites_fractional": [["Si", 0.0027, 0.5018, 0.6211], ["Si", 0.1716, 0.8352, 0.6217], ["Si", 0.0053, 0.0023, 0.6205], ["Si", 0.1695, 0.3331, 0.6193], ["Si", 0.3343, 0.6661, 0.62], ["Si", 0.3369, 0.1696, 0.621], ["Si", 0.5001, 0.5014, 0.6212], ["Si", 0.6662, 0.8344, 0.6212], ["Si", 0.5004, 0.0019, 0.62], ["Si", 0.6697, 0.3365, 0.6217], ["Si", 0.8364, 0.6689, 0.6219], ["Si", 0.8336, 0.1671, 0.6221], ["C", 0.1681, 0.6678, 0.607], ["C", 0.3343, 0.001, 0.6065], ["C", 0.1689, 0.167, 0.606], ["C", 0.335, 0.5008, 0.606], ["C", 0.5011, 0.8342, 0.6066], ["C", 0.5035, 0.3365, 0.6073], ["C", 0.6693, 0.6687, 0.6077], ["C", 0.8353, 0.001, 0.6078], ["C", 0.6688, 0.169, 0.6072], ["C", 0.8366, 0.5031, 0.6073], ["C", 0.0033, 0.834, 0.6075], ["C", 0.0001, 0.3339, 0.6071], ["Si", 0.1666, 0.6669, 0.5639], ["Si", 0.3331, 0.9999, 0.5639], ["Si", 0.1669, 0.1663, 0.5636], ["Si", 0.3337, 0.5, 0.5636], ["Si", 0.5003, 0.8333, 0.5638], ["Si", 0.5007, 0.3339, 0.5642], ["Si", 0.6672, 0.6669, 0.5643], ["Si", 0.8336, 0.0003, 0.5643], ["Si", 0.6672, 0.1673, 0.5642], ["Si", 0.8339, 0.5007, 0.5642], ["Si", 0.0007, 0.8332, 0.5642], ["Si", 0.9993, 0.3332, 0.564], ["C", 0.1667, 0.5, 0.5497], ["C", 0.3333, 0.8333, 0.5497], ["C", 0.1667, 1.0, 0.5497], ["C", 0.3333, 0.3333, 0.5497], ["C", 0.5, 0.6667, 0.5497], ["C", 0.5, 0.1667, 0.5497], ["C", 0.6667, 0.5, 0.5497], ["C", 0.8333, 0.8333, 0.5497], ["C", 0.6667, 1.0, 0.5497], ["C", 0.8333, 0.3333, 0.5497], ["C", 0.0, 0.6667, 0.5497], ["C", 0.0, 0.1667, 0.5497], ["Si", 0.1667, 0.5, 0.5068], ["Si", 0.3333, 0.8333, 0.5068], ["Si", 0.1667, 1.0, 0.5068], ["Si", 0.3333, 0.3333, 0.5068], ["Si", 0.5, 0.6667, 0.5068], ["Si", 0.5, 0.1667, 0.5068], ["Si", 0.6667, 0.5, 0.5068], ["Si", 0.8333, 0.8333, 0.5068], ["Si", 0.6667, 1.0, 0.5068], ["Si", 0.8333, 0.3333, 0.5068], ["Si", 0.0, 0.6667, 0.5068], ["Si", 0.0, 0.1667, 0.5068], ["C", 0.1667, 0.6667, 0.4925], ["C", 0.3333, 0.0, 0.4925], ["C", 0.1667, 0.1667, 0.4925], ["C", 0.3333, 0.5, 0.4925], ["C", 0.5, 0.8333, 0.4925], ["C", 0.5, 0.3333, 0.4925], ["C", 0.6667, 0.6667, 0.4925], ["C", 0.8333, 0.0, 0.4925], ["C", 0.6667, 0.1667, 0.4925], ["C", 0.8333, 0.5, 0.4925], ["C", 0.0, 0.8333, 0.4925], ["C", 0.0, 0.3333, 0.4925], ["Si", 0.1667, 0.6667, 0.4497], ["Si", 0.3333, 0.0, 0.4497], ["Si", 0.1667, 0.1667, 0.4497], ["Si", 0.3333, 0.5, 0.4497], ["Si", 0.5, 0.8333, 0.4497], ["Si", 0.5, 0.3333, 0.4497], ["Si", 0.6667, 0.6667, 0.4497], ["Si", 0.8333, 0.0, 0.4497], ["Si", 0.6667, 0.1667, 0.4497], ["Si", 0.8333, 0.5, 0.4497], ["Si", 0.0, 0.8333, 0.4497], ["Si", 0.0, 0.3333, 0.4497], ["C", 1.0, 0.5, 0.4356], ["C", 0.1667, 0.8333, 0.4356], ["C", 0.0, 0.0, 0.4356], ["C", 0.1667, 0.3333, 0.4356], ["C", 0.3333, 0.6667, 0.4356], ["C", 0.3333, 0.1667, 0.4356], ["C", 0.5, 0.5, 0.4356], ["C", 0.6667, 0.8333, 0.4356], ["C", 0.5, 1.0, 0.4356], ["C", 0.6667, 0.3333, 0.4356], ["C", 0.8333, 0.6667, 0.4356], ["C", 0.8333, 0.1667, 0.4356], ["Si", 1.0, 0.5, 0.3927], ["Si", 0.1667, 0.8333, 0.3927], ["Si", 0.0, 0.0, 0.3927], ["Si", 0.1667, 0.3333, 0.3927], ["Si", 0.3333, 0.6667, 0.3927], ["Si", 0.3333, 0.1667, 0.3927], ["Si", 0.5, 0.5, 0.3927], ["Si", 0.6667, 0.8333, 0.3927], ["Si", 0.5, 1.0, 0.3927], ["Si", 0.6667, 0.3333, 0.3927], ["Si", 0.8333, 0.6667, 0.3927], ["Si", 0.8333, 0.1667, 0.3927], ["C", 0.1667, 0.6667, 0.3784], ["C", 0.3333, 0.0, 0.3784], ["C", 0.1667, 0.1667, 0.3784], ["C", 0.3333, 0.5, 0.3784], ["C", 0.5, 0.8333, 0.3784], ["C", 0.5, 0.3333, 0.3784], ["C", 0.6667, 0.6667, 0.3784], ["C", 0.8333, 0.0, 0.3784], ["C", 0.6667, 0.1667, 0.3784], ["C", 0.8333, 0.5, 0.3784], ["C", 0.0, 0.8333, 0.3784], ["C", 0.0, 0.3333, 0.3784], ["H", 0.1667, 0.6667, 0.3542], ["H", 0.3333, 0.0, 0.3542], ["H", 0.1667, 0.1667, 0.3542], ["H", 0.3333, 0.5, 0.3542], ["H", 0.5, 0.8333, 0.3542], ["H", 0.5, 0.3333, 0.3542], ["H", 0.6667, 0.6667, 0.3542], ["H", 0.8333, 0.0, 0.3542], ["H", 0.6667, 0.1667, 0.3542], ["H", 0.8333, 0.5, 0.3542], ["H", 0.0, 0.8333, 0.3542], ["H", 0.0, 0.3333, 0.3542], ["Si", 0.9973, 0.4985, 0.0004], ["Si", 0.1591, 0.8284, 0.9981], ["Si", 0.9974, 0.9958, 0.9991], ["Si", 0.1635, 0.3316, 0.9995], ["Si", 0.3305, 0.6628, 0.9997], ["Si", 0.3344, 0.1692, 0.9991], ["Si", 0.4976, 0.4974, 0.0007], ["Si", 0.6643, 0.8332, 0.0001], ["Si", 0.4962, 0.9983, 0.9998], ["Si", 0.6665, 0.3296, 0.0006], ["Si", 0.8271, 0.6618, 0.0012], ["Si", 0.8299, 0.1621, 0.9996], ["C", 0.1657, 0.6657, 0.0135], ["C", 0.3282, 0.9976, 0.0123], ["C", 0.165, 0.1658, 0.0133], ["C", 0.3301, 0.4969, 0.014], ["C", 0.4961, 0.8309, 0.0138], ["C", 0.4999, 0.3327, 0.0145], ["C", 0.6627, 0.6658, 0.0143], ["C", 0.832, 0.9974, 0.0139], ["C", 0.6643, 0.1623, 0.0146], ["C", 0.8321, 0.4978, 0.0149], ["C", 0.9961, 0.8299, 0.014], ["C", 0.9971, 0.3309, 0.0134], ["Si", 0.1667, 0.667, 0.0566], ["Si", 0.332, 0.9993, 0.0562], ["Si", 0.1665, 0.1667, 0.0565], ["Si", 0.3325, 0.4991, 0.0569], ["Si", 0.4991, 0.8328, 0.0568], ["Si", 0.4998, 0.3332, 0.057], ["Si", 0.666, 0.6667, 0.0571], ["Si", 0.8331, 0.9993, 0.0567], ["Si", 0.6663, 0.1656, 0.057], ["Si", 0.8333, 0.4995, 0.0572], ["Si", 0.9995, 0.8328, 0.0567], ["Si", 0.9993, 0.3326, 0.0567], ["C", 0.1667, 0.5, 0.0712], ["C", 0.3333, 0.8333, 0.0712], ["C", 0.1667, 1.0, 0.0712], ["C", 0.3333, 0.3333, 0.0712], ["C", 0.5, 0.6667, 0.0712], ["C", 0.5, 0.1667, 0.0712], ["C", 0.6667, 0.5, 0.0712], ["C", 0.8333, 0.8333, 0.0712], ["C", 0.6667, 1.0, 0.0712], ["C", 0.8333, 0.3333, 0.0712], ["C", 0.0, 0.6667, 0.0712], ["C", 0.0, 0.1667, 0.0712], ["Si", 0.1667, 0.5, 0.1141], ["Si", 0.3333, 0.8333, 0.1141], ["Si", 0.1667, 1.0, 0.1141], ["Si", 0.3333, 0.3333, 0.1141], ["Si", 0.5, 0.6667, 0.1141], ["Si", 0.5, 0.1667, 0.1141], ["Si", 0.6667, 0.5, 0.1141], ["Si", 0.8333, 0.8333, 0.1141], ["Si", 0.6667, 1.0, 0.1141], ["Si", 0.8333, 0.3333, 0.1141], ["Si", 0.0, 0.6667, 0.1141], ["Si", 0.0, 0.1667, 0.1141], ["C", 0.1667, 0.6667, 0.1284], ["C", 0.3333, 0.0, 0.1284], ["C", 0.1667, 0.1667, 0.1284], ["C", 0.3333, 0.5, 0.1284], ["C", 0.5, 0.8333, 0.1284], ["C", 0.5, 0.3333, 0.1284], ["C", 0.6667, 0.6667, 0.1284], ["C", 0.8333, 0.0, 0.1284], ["C", 0.6667, 0.1667, 0.1284], ["C", 0.8333, 0.5, 0.1284], ["C", 0.0, 0.8333, 0.1284], ["C", 0.0, 0.3333, 0.1284], ["Si", 0.1667, 0.6667, 0.1712], ["Si", 0.3333, 0.0, 0.1712], ["Si", 0.1667, 0.1667, 0.1712], ["Si", 0.3333, 0.5, 0.1712], ["Si", 0.5, 0.8333, 0.1712], ["Si", 0.5, 0.3333, 0.1712], ["Si", 0.6667, 0.6667, 0.1712], ["Si", 0.8333, 0.0, 0.1712], ["Si", 0.6667, 0.1667, 0.1712], ["Si", 0.8333, 0.5, 0.1712], ["Si", 0.0, 0.8333, 0.1712], ["Si", 0.0, 0.3333, 0.1712], ["C", 1.0, 0.5, 0.1853], ["C", 0.1667, 0.8333, 0.1853], ["C", 0.0, 0.0, 0.1853], ["C", 0.1667, 0.3333, 0.1853], ["C", 0.3333, 0.6667, 0.1853], ["C", 0.3333, 0.1667, 0.1853], ["C", 0.5, 0.5, 0.1853], ["C", 0.6667, 0.8333, 0.1853], ["C", 0.5, 1.0, 0.1853], ["C", 0.6667, 0.3333, 0.1853], ["C", 0.8333, 0.6667, 0.1853], ["C", 0.8333, 0.1667, 0.1853], ["Si", 1.0, 0.5, 0.2282], ["Si", 0.1667, 0.8333, 0.2282], ["Si", 0.0, 0.0, 0.2282], ["Si", 0.1667, 0.3333, 0.2282], ["Si", 0.3333, 0.6667, 0.2282], ["Si", 0.3333, 0.1667, 0.2282], ["Si", 0.5, 0.5, 0.2282], ["Si", 0.6667, 0.8333, 0.2282], ["Si", 0.5, 1.0, 0.2282], ["Si", 0.6667, 0.3333, 0.2282], ["Si", 0.8333, 0.6667, 0.2282], ["Si", 0.8333, 0.1667, 0.2282], ["C", 0.1667, 0.6667, 0.2425], ["C", 0.3333, 0.0, 0.2425], ["C", 0.1667, 0.1667, 0.2425], ["C", 0.3333, 0.5, 0.2425], ["C", 0.5, 0.8333, 0.2425], ["C", 0.5, 0.3333, 0.2425], ["C", 0.6667, 0.6667, 0.2425], ["C", 0.8333, 0.0, 0.2425], ["C", 0.6667, 0.1667, 0.2425], ["C", 0.8333, 0.5, 0.2425], ["C", 0.0, 0.8333, 0.2425], ["C", 0.0, 0.3333, 0.2425], ["H", 0.1667, 0.6667, 0.2667], ["H", 0.3333, 0.0, 0.2667], ["H", 0.1667, 0.1667, 0.2667], ["H", 0.3333, 0.5, 0.2667], ["H", 0.5, 0.8333, 0.2667], ["H", 0.5, 0.3333, 0.2667], ["H", 0.6667, 0.6667, 0.2667], ["H", 0.8333, 0.0, 0.2667], ["H", 0.6667, 0.1667, 0.2667], ["H", 0.8333, 0.5, 0.2667], ["H", 0.0, 0.8333, 0.2667], ["H", 0.0, 0.3333, 0.2667], ["Zr", 0.417, 0.0743, 0.7513], ["O", 0.1323, 0.8065, 0.9608], ["Zr", 0.8572, 0.3652, 0.8883], ["O", 0.3433, 0.1888, 0.9621], ["O", 0.0051, 0.5027, 0.6595], ["O", 0.7634, 0.4728, 0.9074], ["Zr", 0.6513, 0.5862, 0.7482], ["O", 0.8838, 0.5077, 0.852], ["O", 0.5706, 0.8511, 0.9061], ["O", 0.026, 0.6478, 0.7133], ["O", 0.1655, 0.9562, 0.8401], ["O", 0.2156, 0.5141, 0.7058], ["O", 0.9223, 0.7588, 0.8996], ["O", 0.5919, 0.5735, 0.9067], ["O", 0.4428, 0.9517, 0.7835], ["Zr", 0.8438, 0.8561, 0.6868], ["O", 0.1172, 0.7087, 0.7891], ["O", 0.2639, 0.8939, 0.7214], ["O", 0.6802, 0.6886, 0.7088], ["O", 0.6888, 0.3541, 0.6586], ["Zr", 0.0544, 0.7801, 0.7509], ["O", 0.4977, 0.5018, 0.9631], ["O", 0.7774, 0.9766, 0.7121], ["O", 0.0049, 0.9974, 0.9624], ["O", 0.0978, 0.2046, 0.7748], ["Zr", 0.7145, 0.5733, 0.8705], ["O", 0.5857, 0.1165, 0.7229], ["Ho", 0.5471, 0.3592, 0.9326], ["O", 0.5722, 0.3781, 0.8537], ["O", 0.6973, 0.4364, 0.7265], ["Ho", 0.4463, 0.7318, 0.8653], ["O", 0.1601, 0.3361, 0.961], ["O", 0.332, 0.578, 0.9048], ["O", 0.6863, 0.1872, 0.906], ["O", 0.6684, 0.3241, 0.9644], ["O", 0.8145, 0.6469, 0.9643], ["Zr", 0.0302, 0.5326, 0.8207], ["O", 0.5028, 0.0031, 0.6568], ["Zr", 0.2267, 0.7182, 0.6924], ["O", 0.4463, 0.507, 0.7297], ["O", 0.0443, 0.5654, 0.9069], ["O", 0.8383, 0.2233, 0.8509], ["O", 0.0087, 0.9937, 0.6583], ["O", 0.2054, 0.9827, 0.7788], ["O", 0.1647, 0.3282, 0.656], ["O", 0.7807, 0.1298, 0.7693], ["O", 0.8339, 0.1674, 0.66], ["O", 0.0265, 0.3187, 0.9002], ["Zr", 0.9038, 0.0641, 0.7501], ["O", 0.6103, 0.6738, 0.7831], ["O", 0.8411, 0.6735, 0.6603], ["Zr", 0.9981, 0.9058, 0.8679], ["O", 0.5846, 0.6555, 0.8489], ["O", 0.0565, 0.0885, 0.8897], ["Zr", 0.4614, 0.619, 0.6909], ["O", 0.3312, 0.6633, 0.6571], ["Zr", 0.6562, 0.0333, 0.9351], ["Zr", 0.8232, 0.4918, 0.689], ["O", 0.3288, 0.646, 0.9617], ["Ho", 0.2447, 0.3274, 0.7392], ["O", 0.8484, 0.7455, 0.8406], ["Ho", 0.1596, 0.1567, 0.935], ["Zr", 0.3834, 0.2049, 0.8574], ["Ho", 0.6518, 0.1164, 0.816], ["O", 0.3584, 0.212, 0.9007], ["Zr", 0.0327, 0.2333, 0.8583], ["O", 0.9943, 0.9078, 0.7199], ["O", 0.8998, 0.9289, 0.7818], ["Zr", 0.0986, 0.0635, 0.8044], ["O", 0.8233, 0.1492, 0.9625], ["O", 0.6085, 0.9045, 0.83], ["O", 0.5787, 0.2389, 0.7769], ["O", 0.005, 0.5069, 0.9628], ["O", 0.499, 0.9971, 0.9625], ["O", 0.8736, 0.3472, 0.7113], ["Zr", 0.9624, 0.6626, 0.9358], ["O", 0.3173, 0.177, 0.7299], ["Zr", 0.7641, 0.3101, 0.7528], ["Zr", 0.2866, 0.8822, 0.8146], ["O", 0.8562, 0.6628, 0.7619], ["Zr", 0.154, 0.4942, 0.9317], ["Zr", 0.6205, 0.0057, 0.691], ["Zr", 0.0273, 0.3333, 0.685], ["O", 0.494, 0.5129, 0.6581], ["O", 0.4564, 0.8044, 0.7047], ["O", 0.9352, 0.022, 0.8366], ["O", 0.2234, 0.227, 0.8351], ["O", 0.6644, 0.8373, 0.6593], ["O", 0.2568, 0.7197, 0.8403], ["Ho", 0.2043, 0.032, 0.6905], ["O", 0.8963, 0.4114, 0.7869], ["O", 0.449, 0.0698, 0.8389], ["O", 0.1169, 0.4194, 0.835], ["Zr", 0.5141, 0.6682, 0.934], ["O", 0.6527, 0.8353, 0.9625], ["Zr", 0.7159, 0.8037, 0.8172], ["O", 0.0472, 0.2028, 0.7153], ["O", 0.3357, 0.1687, 0.6571], ["O", 0.1811, 0.8343, 0.6597]]}, "definitions": "The barrier for holes is the channel's valence edge less the insulator's, and that for electrons is the insulator's conduction edge less the channel's. By our own rule, the glass's valence edge passes over one filled level for every 20 anions, which in oxides usually puts it 0.2 to 0.7 eV under the highest, and with nitrogen can put it further. Its conduction edge passes over up to as many empty levels that are spread over fewer than ten atoms.", "run_times": ["r²SCAN and HSE06 on the channel's crystal in our DFT code (8 atoms): 8 s on 16 vCPUs (Intel Xeon).", "melt, quench and vibrations of the glass with PET-MAD, 6 runs (87 atoms): 1,401 to 1,498 s each on 4 vCPUs (AMD EPYC).", "r²SCAN relaxation of the glass in our DFT code, 6 runs (87 atoms): 111 to 267 s each on 16 vCPUs (AMD EPYC, Intel Xeon).", "levels of the glass in our DFT code, once with HSE06 and twice with dielectric-dependent PBE0, 6 runs (87 atoms): 180 to 390 s each on 16 vCPUs (AMD EPYC, Intel Xeon).", "melt and quench of the insulator on the channel with PET-MAD, 10 runs (267 atoms): 757 to 2,320 s each on 16 vCPUs (AMD EPYC, Intel Xeon).", "r²SCAN relaxation of the stack in our DFT code, 10 runs (363 atoms): 226 to 630 s each on 16 vCPUs (AMD EPYC, Intel Xeon)."]}